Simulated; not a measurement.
{"material": "amorphous SiO₂/largely crystalline HfO₂ with an oxide layer of 75% Dy and 25% Ti", "family": "dipole layers between amorphous silica and largely crystalline hafnia", "design": {"dopant": "Dy", "codopant": "Ti", "share": 25}, "added_cations_1e14_per_cm2": {"Dy": 5.44, "Ti": 1.81}, "method": "Learned potentials made this structure. NEP89 quenched the two films, and PET-MAD relaxed them, and then, with every mass set to 25 u, melted the middle of the stack at 5000 K, held it at 3200 K for 4.5 ps, cooled it to 1400 K in 9 ps and then to 100 K, and relaxed it. r²SCAN in our DFT code at 500 eV (PAW, Γ point, dipole correction) then relaxed it for up to 12 steps, towards 0.12 eV/Å. Atoms tagged 0 stayed where the potentials put them, and those tagged 2 moved as one body. The undoped stacks' and crystalline oxides' values were calculated beforehand in our DFT code, with the same PAW files. A threshold shift is the vacuum step of a blank, which is the same stack with a layer of HfO₂, less this stack's. The learned potential is poor for open 4f shells, so it melted Y in place of Dy, and only the DFT relaxation tells the two apart. There Dy is trivalent, with its 4f electrons held in the core, so their levels are left out of the gap.", "check_against_measurements": "This method missed its check: for six elements, differences between mean shifts were 0.32 V off, where 0.25 was allowed and predicting no change gives 0.44. That supports a large change's direction, and not its size. The other quantities are unchecked. Measured with Dy alone, in other stacks: about −0.25 V from a 1 nm cap, of which an unknown share reached the interface (Van Elshocht et al., Journal of Vacuum Science and Technology B 27, 209, 2009). Measured with Ti alone, in other stacks: about +0.25 V for 1 nm of its oxide (Maeng et al., Applied Physics Letters 96, 082905, 2010).", "limits": "There is no silicon channel, gate metal or fixed charge, and the layer was put at the interface by hand. The potentials have no explicit long-range electrostatics. PET-MAD's energies favour large dipoles more than r²SCAN's do, so it probably exaggerates differences between layers. The slab's free faces can set its gap. The melt's height is fixed by an assumed volume for each oxide, which the added thickness mostly repeats.", "note": "This is one small glass. Its step scatters from glass to glass by 0.6 to 1.2 V, depending on the layer, so only the mean of many is a prediction. A state's shares are as our DFT code divides it among the atoms, and another division would give other shares.", "caution": "Some of these results are doubtful; see the notes after them.", "zero_of_the_shifts": "The blank only adds HfO₂ to HfO₂, which should shift nothing, yet its vacuum step lies 0.26 ± 0.05 V from that of the stack with no layer, for an unknown cause. So the zero of these shifts is unsure by about that much, and those from the blank were mostly more negative than the measured ones. This layer's mean shift is negative from the blank and positive from the stack with no layer, so the calculation doesn't show which way it moves a threshold.", "threshold_shift_of_all_cells_V": {"mean": -0.188, "standard_error": 0.069, "cells": 127, "mean_from_the_stack_with_no_layer": 0.077}, "r2SCAN": {"vacuum_step_hafnia_less_silica_eV": -1.489, "slab_gap_eV": 3.448, "highest_filled_state_shares": {"O": 0.95, "Si": 0.03, "Hf": 0.0, "Dy": 0.02, "Ti": 0.0}, "lowest_empty_state_shares": {"O": 0.21, "Si": 0.01, "Hf": 0.03, "Dy": 0.01, "Ti": 0.74}, "threshold_shift_V": -0.095, "largest_force_left_eV_per_angstrom": 0.058, "dopants": {"Dy": {"effective_coordination_number": 5.78, "oxygen_bond_angstrom": 2.278, "share_of_its_oxygens_on_Si": 0.5, "share_of_its_oxygens_on_Hf": 0.64}, "Ti": {"effective_coordination_number": 4.41, "oxygen_bond_angstrom": 1.895, "share_of_its_oxygens_on_Si": 0.33, "share_of_its_oxygens_on_Hf": 0.56}}, "Si_O_Si_bridges": 38, "oxygens_on_one_Si": 20, "O_O_bonds": 0}, "structure_from_the_learned_potentials": {"cell_angstrom": [10.5, 10.5, 29.0], "elements": "O O Si O O O O Si O O O Si O O O Si O Si Si O O O O O O O Si O Si Si O O O Si O O Si O Si O Si O O O O Si O O Si O Si O O O O Si O O Si O O Si Si O O Si Si O Si Si O O O Hf O Hf O Hf Hf Hf Hf Hf O O O O O Hf O O O O O O O Hf O Hf O Hf O Hf O O Hf O Hf O Hf O O O Hf O O O O Hf O O O O O Hf O Hf Hf O O O Hf O Hf O O O O Hf O Hf O O O O O O Dy O Ti O O Dy O O O Dy Ti Dy O O O Dy Dy O O", "tags": "011101100111100111110100110110010101000001100110000011000111101100001101111222121222221211121211222122211122121111222122121211211211111122222121111111111111111111111", "positions_angstrom": [[8.967, 6.445, 8.345], [9.804, 9.893, 13.419], [1.83, 5.833, 16.059], [5.153, 6.557, 9.973], [9.405, 0.626, 8.231], [9.04, 4.912, 14.651], [9.308, 5.056, 10.524], [9.169, 3.607, 6.476], [5.308, 5.463, 5.517], [3.13, 2.154, 11.554], [7.198, 6.578, 16.156], [5.298, 0.727, 13.097], [5.483, 8.558, 11.304], [7.286, 8.563, 8.109], [1.901, 3.538, 7.758], [9.761, 0.77, 12.534], [7.178, 0.697, 9.413], [1.98, 4.317, 9.127], [8.708, 0.125, 9.591], [3.194, 9.491, 10.116], [4.008, 9.13, 7.598], [3.533, 4.761, 9.324], [6.119, 5.39, 7.95], [0.86, 5.498, 9.018], [6.041, 0.538, 11.659], [4.076, 10.073, 12.839], [3.455, 10.267, 8.593], [4.986, 2.314, 13.188], [3.928, 8.968, 11.51], [6.698, 5.622, 6.398], [3.082, 10.198, 5.436], [5.865, 0.381, 14.573], [2.336, 0.606, 7.769], [7.153, 7.903, 15.19], [7.866, 4.524, 6.051], [9.03, 1.786, 13.556], [9.377, 0.523, 6.604], [7.292, 7.122, 6.042], [1.704, 3.716, 6.155], [3.676, 7.601, 5.302], [1.979, 0.696, 6.175], [9.134, 0.636, 11.052], [7.398, 9.195, 16.17], [3.804, 6.419, 7.482], [4.608, 0.813, 9.116], [4.451, 3.097, 11.842], [0.288, 1.85, 20.234], [8.884, 2.026, 6.152], [8.414, 7.812, 9.019], [9.402, 3.874, 8.061], [4.685, 5.792, 8.673], [0.396, 0.261, 6.027], [1.714, 4.554, 15.086], [2.336, 5.3, 17.538], [2.661, 4.949, 5.593], [9.754, 5.168, 8.966], [0.123, 4.007, 5.794], [1.35, 3.225, 10.143], [0.257, 3.021, 19.077], [4.005, 4.577, 12.175], [7.693, 7.362, 10.417], [7.172, 8.71, 6.475], [1.594, 2.617, 11.612], [5.497, 2.764, 10.589], [8.358, 9.813, 6.106], [4.127, 9.036, 5.981], [3.829, 6.07, 5.899], [2.122, 2.226, 5.599], [6.201, 7.114, 11.076], [5.826, 1.202, 10.167], [5.762, 9.239, 5.809], [9.282, 9.063, 9.554], [9.356, 2.553, 18.396], [7.293, 3.349, 18.224], [2.008, 10.268, 18.044], [3.807, 9.53, 22.163], [0.305, 5.648, 23.643], [2.054, 1.693, 23.266], [3.825, 8.758, 18.257], [7.302, 4.286, 22.173], [5.55, 6.052, 19.513], [2.055, 6.945, 23.271], [9.045, 5.696, 21.691], [7.307, 8.093, 23.698], [9.043, 0.445, 21.68], [0.305, 8.091, 23.694], [5.615, 10.235, 17.934], [0.304, 4.282, 22.168], [7.278, 9.848, 19.999], [1.942, 9.316, 14.328], [3.828, 9.898, 19.98], [5.558, 8.415, 21.882], [7.303, 1.913, 19.764], [2.054, 5.695, 21.688], [0.25, 9.813, 19.979], [0.195, 8.332, 14.359], [7.302, 2.84, 23.695], [7.304, 9.532, 22.163], [9.051, 3.169, 21.879], [8.998, 6.023, 19.472], [9.054, 8.415, 21.879], [0.303, 9.53, 22.164], [7.299, 0.398, 23.637], [0.282, 7.028, 19.675], [7.308, 8.688, 18.258], [9.045, 7.548, 17.924], [9.05, 1.695, 23.265], [5.553, 3.169, 21.882], [3.822, 8.45, 14.456], [5.556, 5.697, 21.689], [8.968, 10.185, 18.029], [8.611, 7.624, 14.432], [8.999, 0.79, 19.66], [3.811, 7.207, 19.78], [3.806, 0.396, 23.636], [2.056, 3.166, 21.876], [0.305, 2.839, 23.688], [0.257, 8.714, 18.217], [5.552, 0.446, 21.678], [3.805, 8.09, 23.693], [7.434, 4.557, 19.978], [2.055, 8.416, 21.879], [7.334, 7.128, 19.735], [5.556, 6.944, 23.276], [5.565, 2.235, 18.064], [2.086, 0.876, 19.678], [5.552, 1.691, 23.266], [8.748, 4.941, 17.643], [3.706, 4.687, 19.932], [0.296, 0.398, 23.636], [5.517, 0.875, 19.631], [0.369, 6.631, 16.033], [2.148, 6.148, 19.493], [5.529, 7.658, 18.091], [3.765, 1.925, 19.759], [1.63, 2.609, 18.33], [7.301, 5.649, 23.653], [9.053, 6.946, 23.275], [3.801, 2.838, 23.695], [3.805, 4.282, 22.17], [2.052, 0.443, 21.683], [7.327, 1.871, 16.479], [3.804, 5.648, 23.645], [2.066, 7.753, 18.067], [3.935, 1.695, 16.256], [0.296, 1.622, 15.713], [8.93, 0.459, 15.696], [0.767, 1.342, 12.196], [8.928, 5.989, 16.093], [1.189, 3.816, 12.624], [3.253, 7.764, 12.391], [2.032, 0.355, 15.943], [3.817, 9.307, 16.243], [0.097, 9.341, 16.213], [5.768, 8.008, 14.408], [2.385, 5.669, 13.046], [5.606, 0.994, 16.398], [0.001, 3.278, 14.41], [5.705, 4.732, 18.029], [6.645, 6.233, 12.319], [0.266, 4.475, 19.815], [3.747, 3.445, 18.021], [8.804, 6.02, 12.379], [0.388, 6.815, 13.058], [2.891, 6.741, 15.133]]}, "structure_after_r2SCAN": {"cell_angstrom": [10.5, 10.5, 29.0], "elements": "O O Si O O O O Si O O O Si O O O Si O Si Si O O O O O O O Si O Si Si O O O Si O O Si O Si O Si O O O O Si O O Si O Si O O O O Si O O Si O O Si Si O O Si Si O Si Si O O O Hf O Hf O Hf Hf Hf Hf Hf O O O O O Hf O O O O O O O Hf O Hf O Hf O Hf O O Hf O Hf O Hf O O O Hf O O O O Hf O O O O O Hf O Hf Hf O O O Hf O Hf O O O O Hf O Hf O O O O O O Dy O Ti O O Dy O O O Dy Ti Dy O O O Dy Dy O O", "tags": "011101100111100111110100110110010101000001100110000011000111101100001101111222121222221211121211222122211122121111222122121211211211111122222121111111111111111111111", "positions_angstrom": [[8.967, 6.445, 8.345], [9.595, 10.066, 13.292], [1.65, 6.029, 15.818], [5.113, 6.593, 9.956], [9.405, 0.626, 8.231], [8.908, 5.048, 14.423], [9.282, 5.032, 10.502], [9.169, 3.607, 6.476], [5.308, 5.463, 5.517], [3.092, 2.22, 11.523], [7.006, 6.704, 15.825], [5.309, 0.831, 12.965], [5.469, 8.667, 11.152], [7.286, 8.563, 8.109], [1.901, 3.538, 7.758], [9.652, 0.938, 12.424], [7.153, 0.742, 9.31], [1.975, 4.317, 9.114], [8.662, 0.151, 9.547], [3.109, 9.533, 10.06], [4.008, 9.13, 7.598], [3.529, 4.756, 9.312], [6.119, 5.39, 7.95], [0.86, 5.498, 9.018], [6.109, 0.627, 11.576], [4.066, 10.199, 12.686], [3.455, 10.267, 8.593], [4.994, 2.415, 13.068], [3.916, 9.055, 11.402], [6.698, 5.622, 6.398], [3.082, 10.198, 5.436], [5.907, 0.525, 14.425], [2.336, 0.606, 7.769], [7.005, 8.049, 14.891], [7.866, 4.524, 6.051], [8.867, 1.986, 13.36], [9.377, 0.523, 6.604], [7.292, 7.122, 6.042], [1.704, 3.716, 6.155], [3.676, 7.601, 5.302], [1.979, 0.696, 6.175], [9.125, 0.798, 10.926], [7.299, 9.313, 15.881], [3.804, 6.419, 7.482], [4.608, 0.813, 9.116], [4.412, 3.188, 11.743], [0.102, 2.142, 19.923], [8.884, 2.026, 6.152], [8.414, 7.812, 9.019], [9.402, 3.874, 8.061], [4.685, 5.792, 8.673], [0.396, 0.261, 6.027], [1.576, 4.723, 14.889], [2.139, 5.539, 17.296], [2.661, 4.949, 5.593], [9.754, 5.168, 8.966], [0.123, 4.007, 5.794], [1.304, 3.191, 10.066], [0.07, 3.297, 18.756], [3.951, 4.661, 12.078], [7.664, 7.343, 10.396], [7.172, 8.71, 6.475], [1.554, 2.677, 11.558], [5.459, 2.833, 10.493], [8.358, 9.813, 6.106], [4.127, 9.036, 5.981], [3.829, 6.07, 5.899], [2.122, 2.226, 5.599], [6.15, 7.187, 11.04], [5.835, 1.276, 10.092], [5.762, 9.239, 5.809], [9.226, 9.085, 9.601], [9.177, 2.821, 18.072], [7.112, 3.617, 17.888], [1.832, 10.517, 17.727], [3.616, 9.832, 21.816], [0.114, 5.951, 23.296], [1.863, 1.995, 22.919], [3.636, 9.019, 17.965], [7.111, 4.588, 21.826], [5.366, 6.317, 19.17], [1.864, 7.248, 22.924], [8.854, 5.998, 21.344], [7.116, 8.396, 23.351], [8.852, 0.747, 21.333], [0.114, 8.394, 23.347], [5.464, 10.507, 17.599], [0.113, 4.585, 21.821], [7.093, 10.143, 19.664], [1.802, 9.478, 14.021], [3.651, 10.195, 19.648], [5.366, 8.718, 21.535], [7.116, 2.2, 19.423], [1.863, 5.997, 21.341], [0.062, 10.115, 19.643], [0.072, 8.482, 14.12], [7.111, 3.143, 23.348], [7.113, 9.834, 21.816], [8.86, 3.472, 21.532], [8.813, 6.299, 19.158], [8.863, 8.718, 21.532], [0.112, 9.833, 21.818], [7.108, 0.701, 23.29], [0.093, 7.318, 19.374], [7.128, 8.939, 17.944], [8.865, 7.779, 17.6], [8.859, 1.997, 22.918], [5.362, 3.471, 21.535], [3.668, 8.588, 14.262], [5.365, 6.0, 21.342], [8.789, 10.43, 17.702], [8.482, 7.75, 14.172], [8.816, 1.071, 19.314], [3.634, 7.492, 19.47], [3.615, 0.698, 23.289], [1.865, 3.468, 21.529], [0.114, 3.141, 23.342], [0.074, 8.965, 17.914], [5.361, 0.748, 21.331], [3.614, 8.392, 23.346], [7.228, 4.853, 19.648], [1.864, 8.718, 21.532], [7.147, 7.413, 19.408], [5.365, 7.247, 22.929], [5.375, 2.516, 17.732], [1.893, 1.166, 19.332], [5.361, 1.994, 22.919], [8.588, 5.182, 17.361], [3.532, 4.968, 19.606], [0.105, 0.7, 23.289], [5.338, 1.16, 19.294], [0.208, 6.833, 15.759], [1.965, 6.436, 19.196], [5.344, 7.918, 17.754], [3.578, 2.21, 19.404], [1.436, 2.877, 18.004], [7.11, 5.951, 23.306], [8.862, 7.248, 22.928], [3.61, 3.14, 23.348], [3.614, 4.584, 21.823], [1.861, 0.745, 21.336], [7.189, 2.154, 16.216], [3.613, 5.95, 23.298], [1.886, 8.007, 17.755], [3.741, 1.918, 15.938], [0.106, 1.791, 15.494], [8.724, 0.646, 15.41], [0.705, 1.456, 12.228], [8.755, 6.191, 15.813], [1.144, 3.937, 12.482], [3.222, 7.852, 12.244], [1.859, 0.552, 15.617], [3.635, 9.54, 15.97], [-0.038, 9.54, 15.924], [5.622, 8.219, 14.13], [2.297, 5.79, 12.864], [5.442, 1.301, 16.131], [-0.131, 3.44, 14.208], [5.513, 4.999, 17.691], [6.544, 6.332, 12.31], [0.075, 4.754, 19.487], [3.553, 3.71, 17.7], [8.71, 6.078, 12.281], [0.298, 6.947, 12.845], [2.744, 6.906, 14.928]]}, "notes_on_the_results": {"known_limit": "Where our DFT code holds a lanthanide's 4f shell in the core, it uses pslibrary's PAW files with an added f projector. That projector was set by agreement with VASP, so a repeat in VASP isn't wholly independent. "}, "run_times": ["melt and quench of 2 cells with the learned potential PET-MAD, 64 runs (165 atoms): 1,990 to 5,839 s each on 4 vCPUs (AMD EPYC, Intel Xeon).", "r²SCAN relaxation in our DFT code, 128 runs (165 atoms): 114 to 1,464 s each on 16 vCPUs (AMD EPYC, Intel Xeon).", "HSE06 single point in our DFT code, 4 runs (165 atoms): 517 to 882 s each on 16 vCPUs (AMD EPYC)."]}